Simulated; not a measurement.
{"formula": "PtBi3", "space_group": "P2_1/m", "property": "Bader charges", "method": {"name": "r²SCAN+rVV10, with Bader's analysis of the density", "program": "our DFT code", "known_error": "In our tests on over 100 crystals, our DFT code's and VASP's mean charges of an element differed by 0.01 e in the median, and by about 0.3 e at most, in perchlorates, where our DFT code's match a calculation with all the electrons."}, "notes": ["Sites are numbered by element in the order of the structure's list, and are given only where an element's atoms differ by 0.05 e or more.", "A Bader charge is not an oxidation state: in a salt it's usually smaller, and in an alloy it also counts how the atoms share the space.", "Our own script averages the atoms' charges, and gives any maximum of the density on a bond between two like atoms of a non-metal or metalloid to those atoms.", "Electrons between the atoms, as in an electride, count as an atom's unless the density has a maximum there.", "The values leave out spin–orbit coupling."], "structure": {"cell": {"a": 6.65, "b": 3.631, "c": 9.577, "beta": 106.34}, "sites": [["Pt", "2e", 0.2375, 0.25, 0.1742], ["Bi", "2e", 0.4171, 0.25, 0.6951], ["Bi", "2e", 0.8022, 0.25, 0.0525], ["Bi", "2e", 0.8374, 0.25, 0.6126]], "relaxed_in": "r²SCAN+rVV10", "starting_structure": "a calculated one from the Alexandria database"}, "values": {"mean_charges_e": {"Pt": -0.91, "Bi": 0.3}, "charges_of_unlike_sites_e": {"Bi1": 0.19, "Bi2": 0.51, "Bi3": 0.2}, "mean_basin_volumes_Å3": {"Pt": 23.2, "Bi": 29.3}}, "ground_state": {"method": "r²SCAN+rVV10", "program": "our DFT code", "energy_above_hull_meV_per_atom": 107, "magnetic_order": "none"}, "run_times": {"this_property": ["Our DFT code, r²SCAN+rVV10 single point with Bader charges (8 atoms, 400 k-points): 8 s on 16 vCPUs (AMD EPYC)."]}}